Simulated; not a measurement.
{"material": "amorphous Hf₆₅Lu₁₅Al₁₂Ta₈ oxide", "family": "amorphous high-κ oxides", "design": {"base": "Hf", "second": "Al", "second_percent": 12, "third": "Ta", "third_percent": 8, "fourth": "Lu", "fourth_percent": 15, "nitrogen": 0}, "nominal_atomic_percent": {"Al": 4.13, "Hf": 22.38, "Lu": 5.16, "O": 65.58, "Ta": 2.75}, "method": "The learned potential PET-MAD-S 1.6 cooled 6 melts of about 99 atoms (starting temperature 4300 to 4500 K) at 95 to 99 K/ps, with its pressure corrected to DFT's, to 45% of their starting temperature, and then to 300 K in a few ps. r²SCAN+rVV10 then relaxed each glass's atoms and volume at 0 K. Springs kept the hot anions from pairing. So fast a quench leaves more disorder than a real glass has, and the composition may really crystallise or unmix. VASP then calculated the cells in r²SCAN+rVV10 at one k-point, without spin. A cell counts as relaxed if no force is over 0.15 eV/Å. A learned potential proposes how the ions follow a strain or a field, and directions in which it slides are pinned. That can leave one cell's modulus a fifth too high. The moduli are Voigt's averages, an upper bound. Neighbours are counted within 1.32 times the cation's usual distance to its three nearest anions, and their means are over the cations. The mean bond length averages each kind of bond's median. The formation energy is from the elements' crystals and molecules, whose runs had their own cutoff and k-meshes, with no correction. The electrons' responses are plain r²SCAN's. The spectrum is of independent electrons on a finer mesh, with the empty bands raised by HSE06's shift. Tauc's line is fitted where α is 30,000 to 200,000 per cm, and no gap is given where it ends well below the cells' lowest transitions. The index is at 633 nm, from ε∞ in a finite field, with that spectrum's dispersion.", "check_against_measurements": {"summary": "Against measurements on dense films and bulk glasses of oxides and oxynitrides, this method's mean error, and its root-mean-square error in a change, were: density 1% low and 5% (45 cases); Young's modulus 18% low and 21% (29 cases); index 1% high and 3% (34 cases); dielectric constant κ 3% low and 37% (76 cases); Tauc gap 13% low and 23% (31 cases, and 1 with no value). Over amorphous materials of all sorts, they were 1% high and 2% for 50 bond lengths, and 1% high and 13% for 53 coordination numbers. No formation energy or thermal conductivity was compared.", "properties": {"density": {"bar": "met", "least_change_taken_as_resolved": "12%"}, "Young's modulus": {"bar": "missed, with an error in a change of 21% (23% among films), against a bar of 11% and 64% for predicting no change", "least_change_taken_as_resolved": "26%"}, "refractive index": {"bar": "missed, with an error in a change of 4.1% among films, against a bar of 3.5% and 19% for predicting no change", "least_change_taken_as_resolved": "7%"}, "dielectric constant κ": {"bar": "missed, with an error in a change of 37% (45% among films), against a bar of 15% and 90% for predicting no change", "least_change_taken_as_resolved": "57%"}, "Tauc gap": {"bar": "missed, with an error in a change of 23%, against a bar of 9% and 39% for predicting no change", "least_change_taken_as_resolved": "26%"}, "mean bond length": {"bar": "missed, with an error in a change of 2.7% among films, against a bar of 2% and 22% for predicting no change", "least_change_taken_as_resolved": "4%"}, "mean coordination number": {"bar": "missed, with an error in a change of 13% (15% among films), against a bar of 10% and 69% for predicting no change", "least_change_taken_as_resolved": "17%"}}}, "density_g_per_cm3": {"mean": 8.823, "standard_error": 0.106, "cells": 6}, "youngs_modulus_gpa": {"mean": 146.423, "standard_error": 6.458, "cells": 6}, "refractive_index": {"mean": 2.059, "standard_error": 0.009, "cells": 4}, "static_dielectric_constant": {"mean": 17.625, "standard_error": 0.357, "cells": 4}, "tauc_gap_ev": {"mean": 5.242, "standard_error": 0.05, "cells": 4}, "mean_coordination": {"mean": 6.171, "standard_error": 0.079, "cells": 6}, "mean_bond_length_angstrom": {"mean": 2.093, "standard_error": 0.004, "cells": 6}, "formation_energy_ev_per_atom": {"mean": -3.631, "standard_error": 0.009, "cells": 6}, "reuss_lower_bound_on_youngs_modulus_gpa": 132.852, "neighbours": {"Al": {"O": {"number": 4.667, "median_distance_angstrom": 1.8}}, "Hf": {"O": {"number": 6.368, "median_distance_angstrom": 2.106}}, "Lu": {"O": {"number": 6.516, "median_distance_angstrom": 2.248}}, "O": {"Al": {"number": 0.286, "median_distance_angstrom": 1.8}, "Hf": {"number": 2.166, "median_distance_angstrom": 2.106}, "Lu": {"number": 0.517, "median_distance_angstrom": 2.248}, "Ta": {"number": 0.266, "median_distance_angstrom": 1.994}}, "Ta": {"O": {"number": 6.118, "median_distance_angstrom": 1.994}}}, "spectrum": {"note": "Near and below the gap it includes the defect states that so fast a quench leaves.", "photon_energy_ev": [4.2, 4.7, 5.2, 5.7, 6.2, 6.7, 7.2, 7.7, 8.2], "epsilon_2": [0.0, 0.001, 0.056, 0.259, 0.967, 2.007, 3.251, 4.201, 4.803]}, "notes_on_the_results": {"remarks": ["HSE06's highest filled and lowest empty levels at Γ, which may be a defect's, lie 4.97, 4.85, 4.58, 5.14 eV apart in the cells. It puts the six levels on each side of the gap 1.13 eV further apart, on average, than r²SCAN does.", "Tauc's line is fitted to the cells' mean r²SCAN spectrum of independent electrons, raised by that much, where α is 30,000 to 200,000 cm⁻¹. α first reaches 10,000 cm⁻¹ at 5.35 eV and 100,000 cm⁻¹ at 6.15 eV.", "The cells' own indices are 2.033, 2.078, 2.065, 2.062, and those cells' mean density is 8.952 g/cm³."]}, "run_times": ["melt and quench on the learned potential PET-MAD-S 1.6 (with VASP's single points, to correct its pressure), 6 runs (99 to 101 atoms): 9,806 to 13,477 s each on 4 vCPUs (AMD EPYC).", "r²SCAN+rVV10 relaxation in VASP, 6 runs (99 to 101 atoms): 978 to 4,773 s each on 16 vCPUs (AMD EPYC, Intel Xeon).", "r²SCAN response to a field in VASP, 4 runs (99 to 101 atoms): 2,357 to 3,168 s each on 16 vCPUs (AMD EPYC).", "r²SCAN+rVV10 force constants in VASP, 4 runs (99 to 101 atoms): 610 to 1,443 s each on 16 vCPUs (AMD EPYC).", "r²SCAN+rVV10 elastic constants in VASP, 6 runs (99 to 101 atoms): 1,210 to 2,016 s each on 16 vCPUs (AMD EPYC, Intel Xeon).", "HSE06 levels in VASP, 4 runs (99 to 101 atoms): 307 to 602 s each on 16 vCPUs (AMD EPYC).", "r²SCAN optical spectrum in VASP, 4 runs (99 to 101 atoms): 913 to 1,335 s each on 16 vCPUs (AMD EPYC)."]}